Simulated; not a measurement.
{"formula": "CaHfCu10", "space_group": "Pmmm", "property": "relaxed structure and formation energy", "method": {"name": "r²SCAN", "program": "dft", "known_error": "On alloys and other crystals with few anions or none in our tests, it missed measured formation enthalpies by 0.05 eV per atom and volumes by 1.5% on average. Its competing phases and elements may have used any of our builds. Put on one zero, their energies agreed within 0.13 meV per atom in nine of ten, but about one magnetic run in fifty ended in another state."}, "notes": ["A learned potential took the relaxation's first steps, and DFT finished it. No distortion of lower symmetry was looked for, except any that an order of spins or orbitals brings, so the crystal may be unstable against one.", "The values with spin–orbit coupling rest on a further run, with no atom moved. All the others leave it out.", "The hull is built from a list of measured and predicted phases of these elements, in the same method. Most of those were relaxed by a learned potential and then loosely by DFT, which in a few left the potential's cell as it was.", "In our tests the cohesive energies of 22 transition metals missed by 0.4 eV per atom on average, and a compound carries its elements' errors in proportion.", "The states at the Fermi level are averaged over about 0.1 eV.", "A label such as Cu1 counts that element's sites, in the structure's order.", "The formation energy is relative to fcc Ca, hcp Hf and fcc Cu.", "Our list of phases has no other structure of this formula, so none was compared."], "values": {"formation_energy_eV_per_atom": -0.067, "energy_above_hull_meV_per_atom": 57, "cohesive_energy_eV_per_atom": 4.02, "band_gap_eV": 0.0, "states_at_fermi_level_per_eV_per_atom": 0.53, "unenhanced_sommerfeld_coefficient_mJ_per_K2_per_mol_of_atoms": 1.24, "density_g_per_cm3": 8.39, "volume_Å3_per_atom": 14.08, "magnetic_order": "none", "formation_energy_with_spin_orbit_eV_per_atom": -0.067, "band_gap_with_spin_orbit_eV": 0.0, "states_at_fermi_level_with_spin_orbit_per_eV_per_atom": 0.53, "dimensions_of_bonding": 3, "is_polar": false, "nearest_neighbours_Å": {"Cu–Cu": 2.39, "Hf–Cu": 2.77, "Ca–Cu": 2.89}, "neighbours": {"Ca": "18 Cu at 2.89 to 3.26 Å", "Hf": "18 Cu at 2.77 to 3.18 Å", "Cu1": "8 Cu (4 at 2.40 and 4 at 2.42 Å) and 4 Hf at 3.18 Å [distorted icosahedron]", "Cu2": "8 Cu (4 at 2.51 and 4 at 2.53 Å) and 4 Ca at 3.18 Å [distorted icosahedron]", "Cu3": "9 Cu at 2.42 to 2.84 Å, 2 Hf at 2.81 Å and 1 Ca at 2.91 Å", "Cu4": "9 Cu (6 at 2.45 to 2.51 and 3 at 2.84 to 3.00 Å), 1 Hf at 2.77 Å and 2 Ca at 2.89 Å", "Cu5": "8 Cu at 2.39 to 2.54 Å, 2 Hf at 3.10 Å and 2 Ca at 3.26 Å [distorted icosahedron]"}, "lowest_mixture_of_other_formulas": [{"formula": "CaCu5", "space_group": "P6/mmm", "share_of_atoms": 0.5, "formation_energy_eV_per_atom": -0.115, "structure_is_from": "the Materials Project"}, {"formula": "HfCu5", "space_group": "F-43m", "share_of_atoms": 0.5, "formation_energy_eV_per_atom": -0.133, "structure_is_by_analogy": true}], "energy_above_that_mixture_meV_per_atom": 57}, "structure": {"cell": {"a": 4.014, "b": 4.93, "c": 8.537}, "sites": [["Ca", "1a", 0, 0, 0], ["Hf", "1g", 0, 0.5, 0.5], ["Cu", "1d", 0.5, 0, 0.5], ["Cu", "1f", 0.5, 0.5, 0], ["Cu", "2q", 0, 0, 0.3408], ["Cu", "2r", 0, 0.5, 0.1757], ["Cu", "4v", 0.5, 0.2575, 0.2615]], "relaxed_in": "r²SCAN", "before_relaxation": {"source": "a calculated one from the Alexandria database", "space_group": "Pmmm", "cell": {"a": 4.063, "b": 5.012, "c": 8.598}, "sites": [["Ca", "1a", 0, 0, 0], ["Hf", "1g", 0, 0.5, 0.5], ["Cu", "1d", 0.5, 0, 0.5], ["Cu", "1f", 0.5, 0.5, 0], ["Cu", "2q", 0, 0, 0.3417], ["Cu", "2r", 0, 0.5, 0.1763], ["Cu", "4v", 0.5, 0.2578, 0.2616]]}}, "notes_on_the_results": {"notes": ["No lower state came from starting with parallel or opposed spins."]}, "run_times": {"relaxation_and_ground_state": ["The learned potential PET-MAD, first guess at the structure, which DFT may not use (12 atoms): 15 s on 4 vCPUs (AMD EPYC).", "r²SCAN single point, 8 runs (12 atoms): from 22 s (180 k-points, light settings) to 63 s (180 k-points, spin-polarised, light settings) on 4 vCPUs (Intel Xeon), summing to 5.5 min.", "r²SCAN single point, 5 runs (24 atoms, spin-polarised, light settings): from 35 s (96 k-points) to 46 s (108 k-points) on 16 vCPUs (Intel Xeon), summing to 3.4 min.", "r²SCAN relaxation (12 atoms, 252 k-points, 4 steps): 14 s on 16 vCPUs (Intel Xeon).", "r²SCAN single point with band energies (12 atoms, 252 k-points, bands at 236 k-points): 24 s on 16 vCPUs (Intel Xeon).", "r²SCAN single point with density of states (12 atoms, 108 k-points, 864-point k-mesh for the density of states): 21 s on 16 vCPUs (Intel Xeon).", "r²SCAN+SOC single point with density of states (12 atoms, 108 k-points, 864-point k-mesh for the density of states): 65 s on 16 vCPUs (Intel Xeon).", "Together these used 1.8 vCPU-hours."]}}